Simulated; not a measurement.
{"formula": "Li4GeO4", "space_group": "Cmcm", "property": "point defect", "of": {"defect": "interstitial H"}, "method": {"name": "HSE06 supercell at one k-point, with the atoms held where r²SCAN left them after a search in PBEsol, and corrected for its size", "program": "VASP 6.6.1, with our DFT code for the band gap and the permittivities, and pydefect 0.10.1 for the correction", "known_error": "Hydrogen's levels were 0.09 eV from measured ones on average in eight semiconductors, though in wide gaps it came out deep where a shallow state is also seen."}, "notes": ["Charges from +1 to −1 were calculated, in a supercell of 72 atoms whose images lie 9.5 Å apart. There, at one mean-value k-point, away from Γ, VASP relaxed twelve defect structures with PBEsol, and then, with r²SCAN, the best at each charge that the defect held. A relaxation stops, often at its first step in the second functional, once it is predicted to gain under 4 meV more in the first or 8 meV in the second, and that gain is counted. One that runs out of steps may have up to 50 meV left. The size correction (after Kumagai and Oba) uses a static permittivity of 6.5 to 7.4 by axis.", "Only its likeliest places were calculated, so a lower one may have been missed. Only the nearest neighbours are listed, so longer bonds may be left out.", "The remaining notes are on the crystal's structure and ground state.", "The gap in r²SCAN is typically 20 to 30% too narrow, by our tests."], "caution": "Some of these results are doubtful; see the notes after them.", "structure": {"cell": {"a": 7.754, "b": 7.307, "c": 6.038}, "sites": [["Li", "8e", 0.1612, 0, 0], ["Li", "8g", 0.1474, 0.2721, 0.25], ["Ge", "4c", 0, 0.6601, 0.25], ["O", "8f", 0, 0.2042, 0.5067], ["O", "8g", 0.1951, 0.5366, 0.25]], "relaxed_in": "r²SCAN", "starting_structure": "a measured one from the Crystallography Open Database"}, "values": {"host_band_gap_eV": 6.19, "stable_charges": [1, -1], "transition_levels": [{"charges": "+1/-1", "above_valence_band_eV": 4.54, "below_conduction_band_eV": 1.65}]}, "ground_state": {"method": "r²SCAN", "program": "our DFT code", "energy_above_hull_meV_per_atom": 0, "magnetic_order": "none"}, "notes_on_the_results": {"notes": ["VASP then ran HSE06 on three of the defect's structures and on the perfect cell, with the atoms held. Those are the states that were stable in r²SCAN or might become so, and the hybrid hasn't tested any other charge. The valence-band top is the perfect cell's highest level, moved by r²SCAN's step from its k-point to the true top, and the gap of 6.2 eV is HSE06's by our DFT code.", "As the Fermi level rises through the gap, the defect's charge goes from +1 to −1. (+1/−1) lies 4.54 eV above the valence-band top and 1.65 eV below the conduction-band bottom. It takes more than one electron at once (negative U), and there the charge 0 lies 0.61 eV higher.", "Counting from the valence-band top, the study from r²SCAN's energies, in the same gap, has (+1/−1) at 4.42 eV.", "At a charge of +1, it has 1 O at 1.05 Å. At a charge of −1, it has 2 Ge at 1.73 Å.", "HSE06 often makes so wide a gap too narrow, by a few tenths of an eV or, in the widest, by over 2 eV, so levels may lie further from one edge or both than is given, and one just inside the true gap may be missed.", "The remaining notes are on the crystal's structure and ground state.", "Learned potentials relaxed some other structures of this formula and put them higher, and DFT didn't calculate them, so one may still be lower."]}, "run_times": {"this_property": ["Our DFT code, r²SCAN single point (18 atoms, 60 k-points): 8 s on 4 vCPUs (Intel Xeon 6975P-C).", "Our DFT code, HSE06 single point (18 atoms, 32 k-points): 9 s on 16 vCPUs (AMD EPYC 9R45).", "Our DFT code, r²SCAN single point with band energies (18 atoms, 108 k-points, bands at 4 k-points): 9 s on 4 vCPUs (Intel Xeon 6975P-C).", "Our DFT code, r²SCAN DFPT Γ-point phonons, permittivity and Born charges with their ground state (18 atoms, 60 k-points, further k-points of its own for the field's response): 24 s on 16 vCPUs (AMD EPYC).", "pydefect, finite-size charge corrections, 14 runs: 2 to 3 s each on 4 vCPUs, summing to 33 s.", "Its runs, timed or not, include those on the perfect crystal, and the semilocal search for the defect's structures."]}}